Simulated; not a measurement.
{"formula": "Cs2NaFeCl6", "space_group": "Fm-3m", "property": "the optical frequencies, with the atoms that move in each", "method": {"name": "lattice dynamics at Γ, starting from the crystal as relaxed in RPBE", "program": "our DFT code", "run_in": "RPBE", "as_run": ["Our DFT code calculated the vibrations at Γ by perturbation theory in RPBE, for the relaxed crystal, in its magnetic order and averaged over that order's domains."], "in_general": "The harmonic frequencies at the zone centre of the primitive cell are calculated in the ground state's own method and magnetic order, for a metal or an insulator. They leave out the longitudinal shift, anharmonicity and the rest of the zone, so they can't show that a crystal is stable. Against 15 or more crystals' measurements, r²SCAN's and HSE06's highest frequency was typically 2 or 3% off, more if soft. Our DFT code gives the force constants, or VASP the forces on displaced atoms, from which our own scripts take them. The scripts impose the crystal's symmetry and the acoustic sum rule, and find the modes."}, "notes": ["Our DFT code calculated the vibrations at Γ by perturbation theory in RPBE, for the relaxed crystal, in its magnetic order and averaged over that order's domains."], "structure": {"cell": {"a": 10.856}, "sites": [["Cs", "8c", 0.25, 0.25, 0.25], ["Na", "4a", 0, 0, 0], ["Fe", "4b", 0.5, 0.5, 0.5], ["Cl", "24e", 0.2734, 0, 0]], "relaxed_in": "RPBE", "starting_structure": "a measured one from the Crystallography Open Database"}, "values": {"lowest_optical_vibration_at_Γ_in_cm⁻¹": 40, "highest_vibration_at_Γ_without_the_longitudinal_shift_in_cm⁻¹": 248}, "notes_on_the_results": {"notes": ["Optical vibrations at Γ in cm⁻¹, each with the element that has the largest share of its kinetic energy: 40 (×3, 100% Cl), 41 (×3, 100% Cs), 49 (×3, 52% Cs), 84 (×3, 81% Na), 93 (×3, 100% Cl), 119 (×2, 100% Cl), 144 (×3, 100% Cl), 161 (×3, 59% Cl), 198 (×3, 52% Cl), 248 (100% Cl). In a polar crystal these are the transverse frequencies.", "Each element's frequency in cm⁻¹, if one of its atoms moved in every primitive cell, all in step, with the other atoms held, as a root mean square over sites and directions: Cs 38, Na 100, Fe 160 and Cl 128. The root mean square of all the frequencies at Γ, with the three acoustic ones as zero, is 117 cm⁻¹."]}, "run_times": {"this_calculation": ["Our DFT code, RPBE DFPT Γ-point phonons with their ground state, 2 runs (20 atoms, spin-polarised): 8.2 min (36 k-points) and 44 min (150 k-points) on 16 vCPUs (AMD EPYC)."]}}